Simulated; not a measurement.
{"formula": "Ba14SrPd", "space_group": "Amm2", "property": "Bader charges", "method": {"name": "r²SCAN, with Bader's analysis of the density", "program": "our DFT code", "known_error": "In our tests on over 100 crystals, our DFT code's and VASP's mean charges of an element differed by 0.01 e in the median, and by about 0.3 e at most, in perchlorates, where our DFT code's match a calculation with all the electrons."}, "notes": ["Sites are numbered by element in the order of the structure's list, and are given only where an element's atoms differ by 0.05 e or more.", "A Bader charge is not an oxidation state: in a salt it's usually smaller, and in an alloy it also counts how the atoms share the space.", "Our own script averages the atoms' charges, and gives any maximum of the density on a bond between two like atoms of a non-metal or metalloid to those atoms.", "Electrons between the atoms, as in an electride, count as an atom's unless the density has a maximum there.", "The remaining notes are on the crystal's structure and ground state.", "r²SCAN can give a metal moments that are too large, or that the real one lacks, and can choose the wrong order."], "caution": "The crystal's structure or ground state is in some doubt; see the notes after the results.", "structure": {"cell": {"a": 12.188, "b": 11.084, "c": 14.603}, "sites": [["Ba", "2a", 0, 0, 0], ["Ba", "2a", 0, 0, 0.4745], ["Ba", "4c", 0.2275, 0, 0.2392], ["Ba", "4c", 0.2861, 0, 0.7987], ["Ba", "4d", 0, 0.2127, 0.7353], ["Ba", "4e", 0.5, 0.2265, 0.273], ["Ba", "8f", 0.3126, 0.1853, 0.5302], ["Sr", "2b", 0.5, 0, 0.0296], ["Pd", "2b", 0.5, 0, 0.6607]], "relaxed_in": "r²SCAN", "starting_structure": "a calculated one from the Alexandria database"}, "values": {"mean_charges_e": {"Ba": 0.18, "Sr": -0.65, "Pd": -1.85}, "charges_of_unlike_sites_e": {"Ba1": 0.1, "Ba2": -0.1, "Ba3": 0.1, "Ba4": 0.3, "Ba5": 0.05, "Ba6": 0.07, "Ba7": 0.37}, "mean_basin_volumes_Å3": {"Ba": 61.9, "Sr": 71.4, "Pd": 48.6}, "electrons_outside_the_atoms_per_formula_unit": 0.02}, "ground_state": {"method": "r²SCAN", "program": "our DFT code", "energy_above_hull_meV_per_atom": 58, "magnetic_order": "ferromagnetic", "kind_of_order_is_decided_in_this_method": false}, "notes_on_the_results": {"notes": ["The density has maxima away from the nuclei, whose 0.02 electrons per formula unit belong to no atom.", "The remaining notes are on the crystal's structure and ground state.", "The magnetic order is undecided, since a rougher run with opposed spins, which are slight within the atomic spheres, ended near or below parallel spins and wasn't followed up.", "In its magnetic order, a distortion shifts atoms by up to 0.07 Å, which is averaged out in the structure that is given."]}, "run_times": {"this_property": ["Our DFT code, r²SCAN single point with Bader charges, with its SCF unconverged (32 atoms, 48 k-points, spin-polarised): 48 min on 16 vCPUs (Intel Xeon).", "Our DFT code, r²SCAN single point with Bader charges (32 atoms, 48 k-points, spin-polarised): 30 min on 32 vCPUs (AMD EPYC).", "Together these used 29 vCPU-hours."]}}